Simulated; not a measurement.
{"formula": "Ti3MnIr2", "space_group": "P4/mmm", "property": "electric field gradients and quadrupole couplings", "method": {"name": "r²SCAN", "program": "dft", "known_error": "These runs use's own PAW data, which differ from the ground state's."}, "notes": ["The gradients are for atoms at rest. Vzz is the tensor's principal value of largest size. A coupling is the size of eQVzz/h, for the isotope's tabulated quadrupole moment Q (Stone, IAEA, INDC(NDS)-0833, 2021). A site's number counts its element's sites in the structure's order.", "Spin–orbit coupling is left out, which can move the gradients at and beside Ir. In our tests it moved some heavy elements' by next to nothing, and Bi's in Bi₂Se₃ by over half."], "caution": "Some of these results are doubtful; see the notes after them.", "values": {"sites": {"Ti1": {"Vzz_1e21_V_per_m2": 1.11, "asymmetry": 0.0, "isotope": "49Ti", "quadrupole_coupling_size_MHz": 6.65, "highest_NQR_line_MHz": 1.42}, "Ti2": {"Vzz_1e21_V_per_m2": -0.41, "asymmetry": 0.0, "isotope": "49Ti", "quadrupole_coupling_size_MHz": 2.44, "highest_NQR_line_MHz": 0.524}, "Mn": {"Vzz_1e21_V_per_m2": 3.1, "asymmetry": 0.0, "isotope": "55Mn", "quadrupole_coupling_size_MHz": 24.7, "highest_NQR_line_MHz": 7.42}, "Ir": {"Vzz_1e21_V_per_m2": -6.96, "asymmetry": 0.0, "Vzz_axis": "along c", "isotope": "191Ir", "quadrupole_coupling_size_MHz": 137, "highest_NQR_line_MHz": 68.6}}}, "structure": {"cell": {"a": 3.049, "c": 9.163}, "sites": [["Ti", "1a", 0, 0, 0], ["Ti", "2g", 0, 0, 0.347], ["Mn", "1d", 0.5, 0.5, 0.5], ["Ir", "2h", 0.5, 0.5, 0.1695]], "relaxed_in": "r²SCAN", "starting_structure": "a calculated one from the Alexandria database"}, "ground_state": {"method": "r²SCAN", "program": "dft", "energy_above_hull_meV_per_atom": 48, "magnetic_order": "none"}, "notes_on_the_results": {"notes": ["By Löwdin's projections in the DFT code, Ir's d orbitals hold 8.01 electrons, and dxy + dx²−y² − (dxz + dyz)/2 − dz² is +0.03, with z along the axis of Vzz. These counts move charge from anions to cations, so they compare only between sites with like neighbours, and to about 0.03 electron. A positive imbalance makes Vzz more positive, but uneven p orbitals, which aren't counted, often outweigh it.", "The gradient at Ir is less sure than the known error says.", "At Ti1, Ti2 and Mn, a coarser mesh of k-points may change the gradient by up to a quarter, or by 0.04 × 10²¹ V/m² where it is small."]}, "run_times": {"this_property": ["r²SCAN single point with electric field gradients (6 atoms, 4,704 k-points): 35 s on 4 vCPUs (Intel Xeon).", "r²SCAN single point with electric field gradients on a coarser k-mesh as a check (6 atoms, 2,250 k-points): 24 s on 4 vCPUs (Intel Xeon).", "r²SCAN single point (6 atoms, 1,014 k-points): 16 s on 4 vCPUs (AMD EPYC).", "Together these used 5.0 vCPU-minutes."]}}